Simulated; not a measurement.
{"formula": "Sr2SnO2Se2", "space_group": "C2/m", "property": "spin–orbit splittings at the band edges", "method": {"name": "r²SCAN with spin–orbit coupling", "program": "dft", "known_error": "In our tests on 11 semiconductors with no atom heavier than tellurium, r²SCAN's split-off energies were typically 5% under the measured ones (in Carrier and Wei, arXiv:cond-mat/0403409), while its gaps are usually too narrow, and its spin splittings have had only one test against measurement (Sakano et al., arXiv:1205.3005)."}, "notes": ["The bands, and so the gap, were made self-consistent with spin–orbit coupling, with no atom moved.", "The crystal has an inversion, which with time reversal keeps every level twofold, so no band's spins are split.", "Coordinates of k are in the reciprocal axes of the conventional cell.", "The remaining notes are on the crystal's structure and ground state.", "The gap in r²SCAN is typically 20 to 30% too narrow, by our tests."], "structure": {"cell": {"a": 12.192, "b": 3.949, "c": 7.311, "beta": 121.05}, "sites": [["Sr", "4i", 0.1924, 0, 0.7427], ["Sn", "2a", 0, 0, 0], ["O", "4i", 0.1818, 0, 0.0746], ["Se", "4i", 0.4458, 0, 0.6969]], "relaxed_in": "r²SCAN", "starting_structure": "a calculated one from the Alexandria database"}, "values": {"r²SCAN_gap_without_the_coupling_eV": 2.3, "r²SCAN_gap_with_the_coupling_eV": 2.29, "valence_top_at": "near k = (0, 0.43, 0.01)", "conduction_bottom_at": "Γ", "valence_spin_splitting_meV": 0, "valence_spin_splitting_coefficient_α_eV_Å": 0, "conduction_spin_splitting_meV": 0, "conduction_spin_splitting_coefficient_α_eV_Å": 0}, "ground_state": {"method": "r²SCAN", "program": "dft", "energy_above_hull_meV_per_atom": 62, "magnetic_order": "none"}, "notes_on_the_results": {"notes": ["Without the coupling, neither edge is a threefold level that lies clear of the other bands, so no split-off energy is given."]}, "run_times": {"this_property": ["r²SCAN+SOC single point with band energies (7 atoms, 72 k-points, with a search for the band edges over many further k-points): 7 s on 16 vCPUs (AMD EPYC)."]}}